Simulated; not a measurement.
{"formula": "Cr5Se8", "space_group": "C2/m", "property": "surface energy and work function", "of": {"face": "(2 0 -1)", "termination": "half a plane of Cr, with 3 Se at 1.47 Å beneath it as cut"}, "method": {"name": "r²SCAN on a slab", "program": "dft", "known_error": "In our r²SCAN tests on four faces of Fe and Ni, work functions were 0.25 to 1.0 eV too low, and Fe's mean surface energy matched measurement; other magnets' are untested."}, "notes": ["The slab was started in the crystal's magnetic order, and no other was tried at the face.", "The surface stress is rough: in our test on one face of a metal, it went from 0.8 to 1.9 N/m with the mesh and the thickness.", "The moments are sizes, for each element's outermost atoms, however deep those lie. Each is within a sphere whose radius is about 0.4 of its atom's shortest bond, so a change in that bond at the face changes the value by that alone.", "The cut leaves half of one plane on each side, and a face that ends in a whole plane can have very different values.", "The cut breaks 6.6 Cr–Se (2.55 to 2.58 Å) bonds per nm², for the two new faces together.", "The slab is bare and stoichiometric. A learned potential (PET-OMat) chose its cut and starting positions, from which r²SCAN relaxed it. A reconstruction may have been missed, and no other thickness was tried.", "The remaining notes are on the crystal's structure and ground state.", "Without a U, r²SCAN can turn an insulating sulfide or selenide with moments into a metal, as r²SCAN did GaV₄S₈ in our tests, though most such metals had no gap in HSE06 either.", "r²SCAN can give a metal moments that are too large, or that the real one lacks, and can choose the wrong order.", "r²SCAN's large moments on Cr made several metals' volumes over 5% too large in our tests."], "values": {"surface_energy_J_per_m2": 0.48, "work_function_eV": 5.11, "tensile_surface_stress_averaged_over_directions_N_per_m": 0.5, "outer_atoms_move_out_from_slab_middle_A": {"Cr": -0.32}, "moment_within_spheres_of_topmost_atoms_μB": {"Cr": 3.31}, "their_moment_within_spheres_in_the_crystal_μB": {"Cr": 3.01}}, "structure": {"cell": {"a": 11.695, "b": 7.244, "c": 8.51, "beta": 132.38}, "sites": [["Cr", "2a", 0, 0, 0], ["Cr", "4h", 0, 0.2702, 0.5], ["Cr", "4i", 0.2693, 0, 0.0095], ["Se", "4i", 0.0225, 0, 0.3226], ["Se", "4i", 0.4549, 0, 0.6672], ["Se", "8j", 0.2127, 0.241, 0.1694]], "relaxed_in": "r²SCAN", "starting_structure": "a calculated one from the Materials Project", "slab": {"atoms": 52, "thickness_A": 11.7, "surface_cell": {"a": 7.26, "b": 12.55, "gamma": 89.9}}}, "ground_state": {"method": "r²SCAN", "program": "dft", "energy_above_hull_meV_per_atom": 4, "magnetic_order": "ferromagnetic"}, "notes_on_the_results": {"notes": ["Another cut of this face gives 0.51 J/m², as the mean of its two sides."]}, "run_times": {"this_property": ["The learned potential PET-OMat, first guess at the structure, which DFT may not use (13 atoms): 8 s on 4 vCPUs (Intel Xeon).", "The learned potential PET-OMat, screening and relaxations of candidate slabs, 3 runs (at most 96 atoms): from 74 s (1 face) to 3.2 min (14 faces) on 16 vCPUs, summing to 6.0 min.", "r²SCAN relaxation in a fixed cell, 4 runs (spin-polarised, cell with vacuum): from 76 s (26 atoms, 30 k-points, 5 steps) to 2.6 min (52 atoms, 15 k-points, 4 steps) on 16 vCPUs, summing to 7.2 min.", "r²SCAN single point, 8 runs (spin-polarised): from 51 s (13 atoms, 768 k-points) to 4.2 min (26 atoms, 480 k-points) on 16 vCPUs (AMD EPYC), summing to 17 min.", "Together these used 8.0 vCPU-hours.", "These runs were for 4 cuts of its faces together."]}}